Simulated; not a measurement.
{"formula": "K2NiMnS4", "space_group": "Fddd", "property": "band gap", "method": {"name": "HSE06, without phonons or spin–orbit coupling", "program": "dft", "known_error": "In our tests HSE06 left no gap in two magnets that are measured to have one of about 1 eV or more."}, "notes": ["The calculation keeps the crystal's symmetry, so it could miss a gap that needs orbitals or charges to order, or atoms to pair.", "The remaining notes are on the crystal's structure and ground state.", "Without a U, r²SCAN can turn an insulating sulfide or selenide with moments into a metal, as r²SCAN did GaV₄S₈ in our tests, though most such metals had no gap in HSE06 either.", "r²SCAN can give a metal moments that are too large, or that the real one lacks, and can choose the wrong order."], "values": {"band_gap_eV": 0.0}, "structure": {"origin_choice": 2, "cell": {"a": 5.393, "b": 12.778, "c": 22.633}, "sites": [["K", "16g", 0.125, 0.125, 0.304], ["Ni", "8a", 0.125, 0.125, 0.125], ["Mn", "8b", 0.125, 0.125, 0.625], ["S", "32h", 0.123, 0.2787, 0.8212]], "relaxed_in": "r²SCAN", "starting_structure": "a calculated one from the Alexandria database"}, "ground_state": {"method": "r²SCAN", "program": "dft", "energy_above_hull_meV_per_atom": 53, "band_gap_eV": 0.0, "magnetic_order": "antiferromagnetic"}, "run_times": {"this_property": ["HSE06 single point with band energies, 2 runs (16 atoms, 75 k-points, bands at 8 k-points, spin-polarised): 1.7 to 3.0 min each on 32 vCPUs (Intel Xeon).", "PBEsol+U single point, 4 runs (16 atoms, 12 k-points, spin-polarised): 18 to 25 s each on 4 vCPUs (Intel Xeon), summing to 86 s.", "PBEsol+U search for the lowest filling of the orbitals (16 atoms, 12 k-points, spin-polarised, light settings): 98 s on 4 vCPUs (Intel Xeon).", "Together these used 2.7 vCPU-hours."]}}